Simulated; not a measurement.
{"formula": "Bi3SbTe6", "space_group": "R-3m", "property": "core-level shift in X-ray photoemission", "of": {"line": "Bi 4f", "reference": "bismuth, in space group 166"}, "method": {"name": "r²SCAN without spin–orbit coupling, with a core electron taken out of one atom in a supercell of 80 atoms, and the valence electrons relaxed (ΔSCF). Our own script subtracts the reference crystal's result", "program": "VASP 6.6.1, with our DFT code and pydefect 0.10.1 for a charged supercell's images", "known_error": "In our tests on 31 lines of mostly covalent crystals with a gap and no oxygen or halogen, it missed the measured shifts by 0.3 eV on average, usually too high, and by about 0.9 in diamond, AlN and ZnS, while in ionic oxides most shifts were about 1 eV too high."}, "notes": ["The hole leaves the supercell charged. The screening part includes a correction of +0.06 eV for its periodic images, with the electrons' permittivity of 19.3 to 30.3 that our DFT code gives in r²SCAN.", "Counted from the valence band's top, as the known error's measurements of such crystals are too, a shift tells as much of that top as of the atom's charge. Counted from the Fermi level, as most spectra are, the line would lie higher by up to that top's real distance from the conduction band. The top is r²SCAN's, whose error differs between kinds of state, so a small shift between two crystals with unlike tops may be the functional's.", "If the valence band's top is mainly of the p states of Te, spin–orbit coupling would raise it, and the shift with it, by tenths of an eV.", "A positive shift is a higher binding energy than the reference's. The initial-state part is from the level's depth in the ground state, and the screening part is positive where the hole is screened less well than in the reference. Satellites, vibrations and surfaces are left out.", "The level's depth is from the crystal's own cell, and the screening part from two runs of the supercell with the same settings, with the hole and without. There the hole's atom is a species of its own, and the others may have softer PAW files.", "The reference was calculated at its measured structure.", "The remaining notes are on the crystal's structure and ground state.", "The ground state's band edges weren't searched for again with spin–orbit coupling, so its gap with that may be too wide. The ground state's two gaps alone don't show whether spin–orbit coupling has inverted the bands.", "Without spin–orbit coupling, the gap in r²SCAN+rVV10 of a compound of Pb, Bi or Po can be far wider than the real one, as it is in PbTe and Bi₂Te₃.", "With spin–orbit coupling a gap in r²SCAN+rVV10 is usually too narrow, unless the bands are inverted, so it needn't be nearer the real one than the gap without."], "caution": "Some of these results are doubtful; see the notes after them.", "structure": {"cell": {"a": 8.737, "c": 31.327}, "sites": [["Bi", "18h", 0.1659, 0.8341, 0.7316], ["Sb", "6c", 0, 0, 0.3972], ["Te", "3a", 0, 0, 0], ["Te", "6c", 0, 0, 0.2126], ["Te", "9e", 0.5, 0, 0], ["Te", "18h", 0.162, 0.838, 0.5481]], "relaxed_in": "r²SCAN+rVV10", "starting_structure": "an ordered model of a disordered alloy, made by putting other elements into a structure from the Materials Project or the Crystallography Open Database and relaxing it with the learned potential PET-OMat"}, "values": {"binding_energy_from_the_valence_band_top_eV": 157.62, "binding_energy_shift_eV": 0.62, "initial_state_part_eV": 0.53, "screening_part_eV": 0.09, "counted_from": "the valence band's top", "reference_counted_from": "the Fermi level"}, "ground_state": {"method": "r²SCAN+rVV10", "program": "our DFT code", "energy_above_hull_meV_per_atom": 0, "magnetic_order": "none"}, "notes_on_the_results": {"notes": ["In the supercell of the reference, bismuth, the hole raises the Fermi level by 0.3 eV, so these energies may all be too low by up to that much."]}, "run_times": {"this_property": ["Our DFT code, r²SCAN DFPT permittivity and Born charges with their ground state (20 atoms, 4×4×4 k-mesh, further k-points of its own for the field's response): 7.1 min on 16 vCPUs (AMD EPYC).", "pydefect, image-charge correction: 2 s on 4 vCPUs (AMD EPYC).", "Its runs, timed or not, include those on its reference."]}}